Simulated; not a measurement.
{"formula": "Zr3Co8Ir", "space_group": "R3m", "property": "magnetic moments under pressure", "method": {"name": "r²SCAN, from cells of slightly less and more volume with the shape and atoms relaxed, at 0 K", "program": "dft", "known_error": "In our tests of r²SCAN on three strongly magnetic metals, the net moment's fall with pressure was within 12% of the measured one in two of them, but three times too small in YFe₂, and in 29 crystals whose d ln m/d ln V was 1 or more, another meta-GGA found no magnetic order in half, and typically differed by a factor of two in the rest."}, "notes": ["The values leave out spin–orbit coupling.", "The remaining notes are on the crystal's structure and ground state.", "r²SCAN puts the magnetic metals Cr, Fe and Co too low in energy beside many of their compounds, so one that has been made can seem unstable, most of all where that element is among its competing phases.", "r²SCAN can give a metal moments that are too large, or that the real one lacks, and can choose the wrong order."], "values": {"log_moment_slope_with_log_volume": 1.02, "hydrostatic_bulk_modulus_GPa": 181}, "structure": {"cell": {"a": 4.859, "c": 23.711}, "sites": [["Zr", "3a", 0, 0, 0], ["Zr", "3a", 0, 0, 0.1312], ["Zr", "3a", 0, 0, 0.5161], ["Co", "3a", 0, 0, 0.3209], ["Co", "3a", 0, 0, 0.8188], ["Co", "9b", 0.167, 0.833, 0.4022], ["Co", "9b", 0.1685, 0.8315, 0.9035], ["Ir", "3a", 0, 0, 0.635]], "relaxed_in": "r²SCAN", "starting_structure": "a calculated one from the Alexandria database"}, "ground_state": {"method": "r²SCAN", "program": "dft", "energy_above_hull_meV_per_atom": 72, "magnetic_order": "ferromagnetic"}, "notes_on_the_results": {"notes": ["With 2% less and more volume (steps of 0.02 in ln V), and the shape and atoms relaxed, in the same magnetic order, the pressure changes by +3.78 and −3.45 GPa, which is a bulk modulus of 181 GPa. Each 1% of volume changes a by 0.34% and c by 0.32%.", "The integral of the spin density's size, which is 1.38 μB per atom, changes by −2.10% when squeezed and by +1.98% when stretched, so d ln m/d ln V is 1.02. The net moment changes by −0.159 and +0.136 μB per formula unit."]}, "run_times": {"this_property": ["r²SCAN relaxation in a fixed cell, 5 runs (12 atoms, 500 k-points, spin-polarised): from 31 s (2 steps) to 2.1 min (6 steps) on 16 vCPUs, summing to 6.1 min."]}}